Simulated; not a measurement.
{"formula": "CsCuCm2S4", "space_group": "Cmcm", "property": "electric field gradients and quadrupole couplings", "method": {"name": "r²SCAN+rVV10", "program": "dft", "known_error": "In our tests on 74 crystals, none a known magnet or with a U, 83 quadrupole couplings lay typically 10% from the measured ones, but small ones can be far off, and in four salts with nearly degenerate d orbitals Fe's Mössbauer splittings were mostly 1.6 to 3 times too large."}, "notes": ["The gradients are for atoms at rest. Vzz is the tensor's principal value of largest size. A coupling is the size of eQVzz/h, for the isotope's tabulated quadrupole moment Q (Stone, IAEA, INDC(NDS)-0833, 2021). A site's number counts its element's sites in the structure's order.", "Spin–orbit coupling is left out, which can move the gradients at and beside Cm. In our tests it moved some heavy elements' by next to nothing, and Bi's in Bi₂Se₃ by over half.", "The gradients are those of the magnetic state, whose order, uneven filling of the orbitals or slight distortion can give a site a gradient or an asymmetry that the structure's symmetry forbids. Where it makes a site's atoms differ, the largest is given. An NQR line leaves out the hyperfine field of that order, which would split it.", "The remaining notes are on the crystal's structure and ground state.", "Nearly all the compounds of Cm from which the hull is built are copies of like elements' compounds, so a missing competing phase is likelier than usual.", "The gap in r²SCAN+rVV10 is typically 20 to 30% too narrow, by our tests.", "r²SCAN+rVV10 can choose the wrong magnetic order, or give one to a crystal that really has none."], "caution": "Some of these results are doubtful; see the notes after them.", "structure": {"cell": {"a": 4.04, "b": 14.187, "c": 13.916}, "sites": [["Cs", "4c", 0, 0.1038, 0.25], ["Cu", "4c", 0, 0.831, 0.25], ["Cm", "8f", 0, 0.366, 0.0599], ["S", "4a", 0, 0, 0], ["S", "4c", 0, 0.4158, 0.25], ["S", "8f", 0, 0.2573, 0.6087]], "relaxed_in": "r²SCAN+rVV10", "starting_structure": "a guess, made by putting other elements into another crystal's structure, with its cell estimated from like compounds, by learned potentials and a fit to DFT's volumes"}, "values": {"sites": {"Cs": {"Vzz_1e21_V_per_m2": -5.29, "asymmetry": 0.74, "isotope": "133Cs", "quadrupole_coupling_size_MHz": 0.439, "highest_NQR_line_MHz": 0.089}, "Cu": {"Vzz_1e21_V_per_m2": -2.73, "asymmetry": 0.35, "Vzz_axis": "along a", "isotope": "63Cu", "quadrupole_coupling_size_MHz": 14.5, "highest_NQR_line_MHz": 7.41}, "Cm": {"Vzz_1e21_V_per_m2": null}, "S1": {"Vzz_1e21_V_per_m2": -1.64, "asymmetry": 0.81, "isotope": "33S", "quadrupole_coupling_size_MHz": 2.75, "highest_NQR_line_MHz": 1.52}, "S2": {"Vzz_1e21_V_per_m2": 5.39, "asymmetry": 0.13, "isotope": "33S", "quadrupole_coupling_size_MHz": 9.04, "highest_NQR_line_MHz": 4.53}, "S3": {"Vzz_1e21_V_per_m2": 3.5, "asymmetry": 0.36, "isotope": "33S", "quadrupole_coupling_size_MHz": 5.87, "highest_NQR_line_MHz": 2.99}}}, "ground_state": {"method": "r²SCAN+rVV10", "program": "dft", "energy_above_hull_meV_per_atom": 0, "magnetic_order": "antiferromagnetic"}, "notes_on_the_results": {"notes": ["In 10²¹ V/m², Vzz comes out as +4.67 (asymmetry 0.32) at Cm. That isn't given as a value, since the f shell may be partly filled, and this calculation can't be relied on for which of its orbitals are filled.", "By Löwdin's projections, Cu's d orbitals hold 9.76 electrons, and dxy + dx²−y² − (dxz + dyz)/2 − dz² is −0.02, with z along the axis of Vzz. These counts move charge from anions to cations, so they compare only between sites with like neighbours, and to about 0.03 electron. A positive imbalance makes Vzz more positive, but uneven p orbitals, which aren't counted, often outweigh it.", "Where the asymmetry is near 1, Vzz's sign and axis say little."]}, "run_times": {"this_property": ["r²SCAN+rVV10 single point with electric field gradients (16 atoms, 96 k-points, spin-polarised): 91 s on 16 vCPUs (Intel Xeon).", "r²SCAN+rVV10 single point (16 atoms, 96 k-points, spin-polarised): 1.9 min on 16 vCPUs (Intel Xeon).", "Together these used 54 vCPU-minutes."]}}